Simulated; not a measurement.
{"formula": "PbO", "space_group": "P4/nmm", "property": "surface energy and band edges", "of": {"face": "(1 0 3)", "termination": "Pb, with O at 0.32 Å beneath it as cut"}, "method": {"name": "r²SCAN+rVV10 on a slab, with HSE06 for the band edges that are marked so", "program": "dft", "known_error": "In our tests on ten faces, ionisation energies were on average 0.4 eV off in HSE06 and 0.8 in r²SCAN, and up to 1.1 and 1.7 too low (MgO), and seven faces' affinities 0.3 and 0.4 eV off on average, and up to 0.9 and 1.2; the surface energy is untested."}, "notes": ["Layers, chains or molecules can stay where the learned potential left them, with forces under the limit, so the outer atoms' moves are unsure.", "The cut parts a slightly buckled plane of atoms, and a face that ends in the whole plane can have very different values.", "The cut breaks 3.9 Pb–O (2.32 Å) bonds per nm², for the two new faces together.", "The slab is bare and stoichiometric. A learned potential (PET-OMat) chose its cut and starting positions, from which r²SCAN+rVV10 relaxed it, with its middle held. A reconstruction may have been missed.", "The values leave out spin–orbit coupling.", "The remaining notes are on the crystal's structure and ground state.", "The gap in r²SCAN+rVV10 is typically 20 to 30% too narrow, by our tests."], "structure": {"origin_choice": 2, "cell": {"a": 3.978, "c": 5.012}, "sites": [["Pb", "2c", 0.25, 0.25, 0.2363], ["O", "2a", 0.75, 0.25, 0]], "relaxed_in": "r²SCAN+rVV10", "starting_structure": "a measured one from the Crystallography Open Database", "slab": {"atoms": 44, "thickness_A": 16.9, "surface_cell": {"a": 3.98, "b": 12.95, "gamma": 90.0}}}, "values": {"surface_energy_J_per_m2": 0.4, "ionisation_energy_eV": 4.72, "electron_affinity_eV": 3.22, "ionisation_energy_hse06_eV": 4.91, "electron_affinity_hse06_eV": 3.02, "gap_at_face_eV": 1.49, "tensile_surface_stress_averaged_over_directions_N_per_m": 0.2, "outer_atoms_move_out_from_slab_middle_A": {"Pb": 0.0}}, "ground_state": {"method": "r²SCAN+rVV10", "program": "dft", "energy_above_hull_meV_per_atom": 0, "magnetic_order": "none"}, "run_times": {"this_property": ["The learned potential PET-OMat, first guess at the structure, which DFT may not use (4 atoms): 10 s on 4 vCPUs (AMD EPYC).", "The learned potential PET-OMat, screening and relaxations of candidate slabs, 2 runs (at most 128 atoms): 30 s (1 face) and 1.7 min (12 faces) on 16 vCPUs.", "r²SCAN+rVV10 relaxation in a fixed cell (12 atoms, 25 k-points, cell with vacuum, 5 steps): 26 s on 4 vCPUs (AMD EPYC).", "r²SCAN+rVV10 relaxation in a fixed cell, 3 runs (cell with vacuum): from 12 s (16 atoms, 25 k-points, 2 steps) to 3.0 min (44 atoms, 10 k-points, 4 steps) on 16 vCPUs (AMD EPYC), summing to 6.0 min.", "r²SCAN+rVV10 single point, 6 runs: from 3 s (4 atoms, 180 k-points) to 1.7 min (28 atoms, 4 k-points, cell with vacuum) on 4 vCPUs, summing to 3.0 min.", "r²SCAN+rVV10 single point, 2 runs (12 k-points, cell with vacuum): 60 s (28 atoms) and 82 s (44 atoms) on 16 vCPUs.", "r²SCAN+rVV10 single point with band energies, 2 runs (cell with vacuum): 14 s (16 atoms, 36 k-points, bands at 23 k-points) and 2.1 min (44 atoms, 12 k-points, bands at 21 k-points) on 16 vCPUs (AMD EPYC).", "r²SCAN+rVV10 single point with band energies, 2 runs (4 atoms, bands at 1 k-point): 2 s (216 k-points) and 2 s (108 k-points) on 4 vCPUs (AMD EPYC).", "HSE06 single point with band energies (4 atoms, 216 k-points, bands at 1 k-point): 24 s on 16 vCPUs (Intel Xeon).", "HSE06 single point, 2 runs (cell with vacuum): 31 s (12 atoms, 16 k-points) and 3.9 min (28 atoms, 4 k-points) on 16 vCPUs (AMD EPYC).", "Together these used 5.0 vCPU-hours.", "These runs were for 2 cuts of its faces together."]}}